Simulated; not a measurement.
{"formula": "MgSc2HfN4", "space_group": "P2/m", "property": "band gap", "method": {"name": "HSE06, without phonons or spin–orbit coupling, but for the values that name the coupling", "program": "dft"}, "notes": ["The change that spin–orbit coupling makes to the gap is from HSE06 made self-consistent with it."], "structure": {"cell": {"a": 5.462, "b": 3.182, "c": 5.478, "beta": 109.05}, "sites": [["Mg", "1a", 0, 0, 0], ["Sc", "1f", 0, 0.5, 0.5], ["Sc", "1g", 0.5, 0, 0.5], ["Hf", "1e", 0.5, 0.5, 0], ["N", "2m", 0.2563, 0, 0.754], ["N", "2n", 0.2582, 0.5, 0.2519]], "relaxed_in": "r²SCAN", "starting_structure": "a calculated one from the Alexandria database"}, "values": {"band_gap_eV": 0.74, "gap_type": "direct", "valence_top_at": "Γ", "conduction_bottom_at": "Γ", "least_direct_gap_eV": 0.74, "band_gap_with_spin_orbit_eV": 0.72, "least_direct_gap_with_spin_orbit_eV": 0.72}, "ground_state": {"method": "r²SCAN", "program": "dft", "energy_above_hull_meV_per_atom": 28, "band_gap_eV": 0.15, "band_gap_with_spin_orbit_eV": 0.15, "magnetic_order": "none"}, "notes_on_the_results": {"notes": ["The coupling changes the ground state's gap by at most a third, and on average narrows its direct gaps by under a third of the least one, so the bands are taken not to be inverted by it."], "on_the_method": {"known_error": "In our tests on 27 semiconductors to which it gave under 1 eV, HSE06 missed the measured gap by 0.2 eV on average."}}, "run_times": {"this_property": ["HSE06 single point with band energies, 2 runs (8 atoms, 150 k-points): 21 s (bands at 3 k-points) and 21 s (bands at 5 k-points) on 16 vCPUs (AMD EPYC).", "HSE06+SOC single point (8 atoms, 150 k-points): 86 s on 16 vCPUs (AMD EPYC).", "HSE06+SOC single point with band energies (8 atoms, 150 k-points, bands at 5 k-points): 2.6 min on 16 vCPUs (AMD EPYC).", "Together these used 77 vCPU-minutes."]}}